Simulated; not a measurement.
{"formula": "LaTeF", "space_group": "P6_3/mmc", "property": "Bader charges", "method": {"name": "r²SCAN, with Bader's analysis of the density", "program": "our DFT code", "known_error": "In our tests on over 100 crystals, our DFT code's and VASP's mean charges of an element differed by 0.01 e in the median, and by about 0.3 e at most, in perchlorates, where our DFT code's match a calculation with all the electrons."}, "notes": ["A Bader charge is not an oxidation state: in a salt it's usually smaller, and in an alloy it also counts how the atoms share the space.", "Our own script averages the atoms' charges, and gives any maximum of the density on a bond between two like atoms of a non-metal or metalloid to those atoms.", "The values leave out spin–orbit coupling.", "The remaining notes are on the crystal's structure and ground state.", "The gap in r²SCAN is typically 20 to 30% too narrow, by our tests.", "With spin–orbit coupling a gap in r²SCAN is usually too narrow, so it needn't be nearer the real one than the gap without."], "structure": {"cell": {"a": 4.312, "c": 9.073}, "sites": [["La", "2c", "1/3", "2/3", 0.25], ["Te", "2a", 0, 0, 0], ["F", "2d", "1/3", "2/3", 0.75]], "relaxed_in": "r²SCAN", "starting_structure": "a calculated one, made by putting other elements into a structure from the Materials Project or the Crystallography Open Database and relaxing it with the learned potential PET-OMat"}, "values": {"mean_charges_e": {"La": 1.99, "Te": -1.15, "F": -0.84}, "mean_basin_volumes_Å3": {"La": 20.7, "Te": 39.7, "F": 12.6}}, "ground_state": {"method": "r²SCAN", "program": "our DFT code", "energy_above_hull_meV_per_atom": 9, "magnetic_order": "none"}, "notes_on_the_results": {"notes": ["The remaining notes are on the crystal's structure and ground state.", "The crystal lies 9 meV per atom above another structure of this formula, one from OQMD in space group P-6m2."]}, "run_times": {"this_property": ["Our DFT code, r²SCAN single point with Bader charges (6 atoms, 324 k-points): 10 s on 4 vCPUs (AMD EPYC)."]}}